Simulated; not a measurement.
{"formula": "Ni8Ge", "space_group": "I4/mmm", "property": "surface energy and work function", "of": {"face": "(1 0 0)", "terminations": ["Ni2Ge, with 3 Ni at 1.23 Å beneath it as cut", "3 Ni, with 3 Ni at 1.24 Å beneath it as cut"]}, "method": {"name": "r²SCAN on a slab", "program": "dft", "known_error": "In our r²SCAN tests on four faces of Fe and Ni, work functions were 0.25 to 1.0 eV too low, and Fe's mean surface energy matched measurement; other magnets' are untested."}, "notes": ["The slab was started in the crystal's magnetic order, and no other was tried at the face.", "The surface stress is rough: in our test on one face of a metal, it went from 0.8 to 1.9 N/m with the mesh and the thickness.", "The moments are sizes, for each element's outermost atoms, however deep those lie. Each is within a sphere whose radius is about 0.4 of its atom's shortest bond, so a change in that bond at the face changes the value by that alone.", "The cut breaks 49.7 Ni–Ni (2.44 to 2.49 Å) and 19.1 Ni–Ge (2.49 Å) bonds per nm², for the two new faces together.", "The slab's two sides differ, so its energy and stress are their means, and any pair of numbers is in the order of the terminations.", "The slab is bare and stoichiometric. A learned potential (PET-OMat) chose its cut and starting positions, from which r²SCAN relaxed it, with its middle held. A reconstruction may have been missed, and no other thickness was tried.", "The remaining notes are on the crystal's structure and ground state.", "r²SCAN can give a metal moments that are too large, or that the real one lacks, and can choose the wrong order."], "values": {"mean_surface_energy_J_per_m2": 2.23, "work_function_eV": [4.41, 4.4], "mean_tensile_surface_stress_averaged_over_directions_N_per_m": 1.8, "outer_atoms_move_out_from_slab_middle_A": [{"Ge": -0.08, "Ni": -0.1}, {"Ni": -0.11}], "moment_within_spheres_of_topmost_atoms_μB": [{"Ni": 0.74}, {"Ni": 0.89}], "their_moment_within_spheres_in_the_crystal_μB": [{"Ni": 0.63}, {"Ni": 0.56}]}, "structure": {"cell": {"a": 7.414, "c": 3.525}, "sites": [["Ni", "8h", 0.3329, 0.3329, 0], ["Ni", "8i", 0.3353, 0, 0], ["Ge", "2a", 0, 0, 0]], "relaxed_in": "r²SCAN", "starting_structure": "a calculated one from the Alexandria database", "slab": {"atoms": 27, "thickness_A": 11.1, "surface_cell": {"a": 3.52, "b": 7.41, "gamma": 90.0}}}, "ground_state": {"method": "r²SCAN", "program": "dft", "energy_above_hull_meV_per_atom": 35, "magnetic_order": "ferromagnetic"}, "notes_on_the_results": {"notes": ["Another cut of this face gives 2.25 J/m²."]}, "run_times": {"this_property": ["The learned potential PET-OMat, first guess at the structure, which DFT may not use (9 atoms): 9 s on 4 vCPUs (Intel Xeon).", "The learned potential PET-OMat, screening and relaxations of candidate slabs, 3 runs (at most 96 atoms): from 43 s (1 face) to 2.4 min (13 faces) on 16 vCPUs, summing to 4.0 min.", "r²SCAN relaxation in a fixed cell, 4 runs (spin-polarised, cell with vacuum): from 62 s (27 atoms, 55 k-points, 5 steps) to 3.0 min (54 atoms, 30 k-points, 5 steps) on 16 vCPUs, summing to 8.9 min.", "r²SCAN single point, 8 runs (spin-polarised): from 39 s (9 atoms, 3,328 k-points) to 3.5 min (18 atoms, 1,152 k-points) on 16 vCPUs, summing to 14 min.", "Together these used 7.3 vCPU-hours.", "These runs were for 4 cuts of its faces together."]}}